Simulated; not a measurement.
{"formula": "TiSi2", "space_group": "Fddd", "property": "relaxed structure and ground state", "method": {"name": "OFR2", "program": "VASP 6.6.1", "in_general": "The crystal is relaxed with density functional theory in VASP, a plane-wave PAW code, using OFR2, a meta-GGA functional that takes the density's Laplacian in place of the orbitals' kinetic energy, with spin. DFT starts from a learned potential's guess (PET-MAD or PET-OMat) where that lies near the starting structure, and from the starting structure too where the guess goes far. A few collinear magnetic orders are tried wherever a moment survives, and the relaxation keeps the starting symmetry unless such an order lowers it. All this is at 0 K, for perfectly ordered crystals, without zero-point energy, spin–orbit coupling, a Hubbard U or long-range dispersion forces. VASP gives the energies, forces and stresses, and our own optimiser moves the atoms and the cell, with the stress corrected for the finite cutoff. In our tests 14 of 17 magnets with up to four atoms gave a result, for 4 to 38 core-hours each, and most larger ones hadn't after three hours on 16 CPUs. Its stress missed its energy's slope by enough to move the volumes of elemental H, Mn and Fe by 4 to 5%, and its forces on Zr were noisy by up to 0.08 eV/Å. Two elements that it doesn't take here converged in it to energies that seem too low by over 0.1 eV per atom, and a compound could do the same.", "caveats": ["In our tests this functional took one or more elements, which it isn't run on, to energies that seem too low by over 0.1 eV per atom. A compound could do the same."]}, "values": {"volume_Å3_per_atom": 13.89, "density_g_per_cm3": 4.15, "formation_energy_eV_per_atom": -0.519, "band_gap_eV": 0.0, "magnetic_order": "none"}, "structure": {"origin_choice": 2, "cell": {"a": 4.766, "b": 8.206, "c": 8.524}, "sites": [["Ti", "8a", 0.125, 0.125, 0.125], ["Si", "16f", 0.125, 0.4629, 0.125]], "relaxed_in": "OFR2", "starting_structure": "a measured one from the Crystallography Open Database", "before_relaxation": {"space_group": "Fddd", "origin_choice": 2, "cell": {"a": 4.8, "b": 8.268, "c": 8.552}, "sites": [["Ti", "8a", 0.125, 0.125, 0.125], ["Si", "16f", 0.125, 0.4617, 0.125]]}}, "measured": ["Measured at an unlisted temperature: a = 4.800 Å, b = 8.268 Å and c = 8.552 Å (Materials Research Society Symposia Proceedings 646 N4.3.1, 2001; COD 1532210). The relaxed volume is 1.8% smaller. In the measured cell, the relaxed fractional coordinates put every atom within 0.01 Å of its measured place."], "notes_on_the_results": {"notes": ["Relaxed TiSi₂: space group Fddd, 6 atoms in the primitive cell, 13.89 Å³ per atom, 4.15 g/cm³", "Neighbours: Ti has 10 Si (4 at 2.55, 4 at 2.73 and 2 at 2.77 Å) and 4 Ti at 3.19 Å. Si has 5 Si (2 at 2.52, 1 at 2.66 and 2 at 2.79 Å) and 5 Ti (2 at 2.55, 2 at 2.73 and 1 at 2.77 Å).", "Formation energy: −0.519 eV per atom, from hcp Ti (space group P6_3/mmc) and Si (space group Fd-3m).", "Magnetism: no moments. No lower state came from starting with parallel spins.", "Band gap (OFR2): none, so it is a metal. The density of states at the Fermi level, averaged over about 0.1 eV, is 0.38 per eV per atom."]}, "run_times": {"this_calculation": ["VASP, OFR2 single point, 4 runs (6 atoms): from 52 s (63 k-points, spin-polarised, light settings) to 2.6 min (9×9×9 k-mesh) on 4 vCPUs, summing to 6.7 min.", "The learned potential PET-OMat, finite-difference Hessian to precondition DFT's relaxation (6 atoms): 10 s on 4 vCPUs (AMD EPYC).", "VASP, OFR2 relaxation (6 atoms, 240 k-points, 3 steps): 3.2 min on 16 vCPUs (AMD EPYC).", "VASP, OFR2 single point with band energies (6 atoms, 576 k-points, bands at 223 k-points): 2.0 min on 16 vCPUs (AMD EPYC).", "Together these used 1.9 vCPU-hours."]}}